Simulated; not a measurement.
{"formula": "CaPd4ZnSb2", "space_group": "R-3m", "property": "Bader charges", "method": {"name": "r²SCAN, with Bader's analysis of the density", "program": "our DFT code", "known_error": "In our tests on over 100 crystals, our DFT code's and VASP's mean charges of an element differed by 0.01 e in the median, and by about 0.3 e at most, in perchlorates, where our DFT code's match a calculation with all the electrons."}, "notes": ["Sites are numbered by element in the order of the structure's list, and are given only where an element's atoms differ by 0.05 e or more.", "A Bader charge is not an oxidation state: in a salt it's usually smaller, and in an alloy it also counts how the atoms share the space.", "Our own script averages the atoms' charges, and gives any maximum of the density on a bond between two like atoms of a non-metal or metalloid to those atoms.", "Electrons between the atoms, as in an electride, count as an atom's unless the density has a maximum there.", "The values leave out spin–orbit coupling."], "structure": {"cell": {"a": 4.489, "c": 26.357}, "sites": [["Ca", "3a", 0, 0, 0], ["Pd", "6c", 0, 0, 0.1417], ["Pd", "6c", 0, 0, 0.4061], ["Zn", "3b", 0, 0, 0.5], ["Sb", "6c", 0, 0, 0.2482]], "relaxed_in": "r²SCAN", "starting_structure": "a calculated one from the Alexandria database"}, "values": {"mean_charges_e": {"Ca": 1.44, "Pd": -0.54, "Zn": 0.57, "Sb": 0.08}, "charges_of_unlike_sites_e": {"Pd1": -0.32, "Pd2": -0.77}, "mean_basin_volumes_Å3": {"Ca": 14.5, "Pd": 20.0, "Zn": 11.1, "Sb": 23.8}}, "ground_state": {"method": "r²SCAN", "program": "our DFT code", "energy_above_hull_meV_per_atom": 106, "magnetic_order": "none"}, "run_times": {"this_property": ["Our DFT code, r²SCAN single point with Bader charges (8 atoms, 722 k-points): 26 s on 4 vCPUs (AMD EPYC)."]}}